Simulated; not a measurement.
{"formula": "Ba4NpTa3O12", "space_group": "Im-3m", "property": "magnetic ground state among collinear orders", "method": {"name": "r²SCAN", "program": "dft", "known_error": "On compounds of Ce, Yb and the actinides in our tests, it told rightly whether a magnet has a net moment or is an antiferromagnet in 29 of 41, and gave moments to 30 of 43 that have no magnetic order."}, "notes": ["The moments are spins alone, and a site's is that within a sphere whose radius is about 0.4 of its atom's shortest bond.", "The values with spin–orbit coupling rest on a further run, with no atom moved and the spins started along c. All the others leave it out. A small change in an actinide's spin doesn't show that the coupling matters little.", "A partly filled 5f shell has several states in r²SCAN, and a calculation can end in one that is up to 0.1 eV per atom above the lowest, with another gap and another ranking of the magnetic orders.", "The moments on neptunium are the spins alone, without the orbital moment, which opposes the spin and is usually as large or larger. The real moments on neptunium, and their order, may be quite different, or they may vanish.", "The fillings of the 5f orbitals in these states weren't compared, so some of the difference between them may not be a coupling of the spins.", "Without a U, r²SCAN can turn an insulating oxide or halide with moments into a metal.", "r²SCAN can give a metal moments that are too large, or that the real one lacks, and can choose the wrong order."], "caution": "Some of these results are doubtful; see the notes after them.", "structure": {"cell": {"a": 8.366}, "sites": [["Ba", "8c", 0.25, 0.25, 0.25], ["Np", "2a", 0, 0, 0], ["Ta", "6b", 0, 0.5, 0.5], ["O", "12d", 0.25, 0, 0.5], ["O", "12e", 0.2637, 0, 0]], "relaxed_in": "r²SCAN", "starting_structure": "a calculated one from the Alexandria database"}, "values": {"magnetic_order": "antiferromagnetic", "kind_of_order_is_decided_in_this_method": true, "net_moment_μB_per_formula_unit": 0.0, "site_moments_μB": {"Np": [2.65, -2.65], "Ta": [0.15, -0.15, 0.0]}, "with_spin_orbit": {"sizes_of_spin_moments_μB": {"Np": 2.46}}, "without_it_on_the_same_k_points": {"sizes_of_spin_moments_μB": {"Np": 2.64}}, "list_of_orders": [{"order": "the ground state's order (spins opposed in half of the Np–Np pairs at 7.25 Å)", "energy_meV_per_magnetic_atom": -12.2}, {"order": "parallel spins", "energy_meV_per_magnetic_atom": 0}, {"order": "spins opposed in all of the Np–Np pairs at 7.25 Å", "energy_meV_per_magnetic_atom": 4.3}, {"order": "no moments", "energy_meV_per_magnetic_atom": 1750}]}, "ground_state": {"method": "r²SCAN", "program": "dft", "energy_above_hull_meV_per_atom": 75}, "notes_on_the_results": {"notes": ["By their coarse meshes of k-points, the list's energies can be several meV off.", "Spins are opposed in half of the Np–Np pairs at 7.25 Å and in 2/3 at 8.37 Å. The spins form alternating (110) layers, 5.9 Å apart. With its spins parallel, the net moment is 3.43 μB per formula unit, which counts the spin outside the spheres too.", "This is the lowest state found from 18 collinear starts. The list's distances and energies, per Np, are from rougher runs with fewer k-points, on the structure relaxed from parallel spins. With the full k-points, and relaxed only where that promised a gain, this state lies 21 meV per Np below parallel spins. Relaxing this order promised next to no gain, so its structure is the one to which the parallel start relaxed.", "The ground state's Fermi level lies about 0.7 eV above a gap of about 0.8 eV, with 6 electrons between them for every 40 atoms. r²SCAN puts the filled 5f levels of neptunium too high and the empty ones too low, which can close a gap."]}}